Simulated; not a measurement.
{"formula": "Y4Ni3Al", "space_group": "Pmm2", "property": "plasma frequency and Fermi velocity", "method": {"name": "r²SCAN", "program": "The DFT code and BoltzTraP2 26.3.1", "known_error": "In our tests on 28 metals, its plasma frequencies missed the measured ones by 13% in the median and were mostly too high, most of all in the magnets Fe and FeSn, at 1.7 and 2.6 times the measured."}, "notes": ["BoltzTraP2 interpolated the bands from 216 irreducible k-points. The sums over the Fermi surface are at 300 K, without spin–orbit coupling. The plasma frequency is Drude's, unscreened. All electrons are taken to have one mean free path λ, which isn't calculated. Correlations that make electrons heavier are left out."], "structure": {"cell": {"a": 3.795, "b": 4.3, "c": 10.414}, "sites": [["Y", "1a", 0, 0, 0], ["Y", "1b", 0, 0.5, 0.3045], ["Y", "1c", 0.5, 0, 0.5129], ["Y", "1d", 0.5, 0.5, 0.7757], ["Ni", "1a", 0, 0, 0.7096], ["Ni", "1b", 0, 0.5, 0.5788], ["Ni", "1c", 0.5, 0, 0.2162], ["Al", "1d", 0.5, 0.5, 0.0845]], "relaxed_in": "r²SCAN", "starting_structure": "a calculated one from the Alexandria database"}, "values": {"plasma_frequency_eV": 2.82, "rms_fermi_velocity_1e5_m_per_s": 3.26, "resistivity_times_mean_free_path_1e-16_ohm_m2": 21.8, "lowest_plasma_frequency_eV": 1.54, "highest_plasma_frequency_eV": 3.61, "resistivity_times_mean_free_path_along_best_axis_1e-16_ohm_m2": 13.3, "resistivity_times_mean_free_path_along_worst_axis_1e-16_ohm_m2": 67.1}, "ground_state": {"method": "r²SCAN", "program": "dft", "energy_above_hull_meV_per_atom": 58, "magnetic_order": "none"}, "notes_on_the_results": {"notes": ["The plasma frequency is 3.61 eV along a, 2.90 along b and 1.54 along c, with a root mean square of 2.82. On their own k-mesh, these sums have 0.61 states per eV and atom at the Fermi level.", "The resistivity times λ is 13.3 × 10⁻¹⁶ Ω m² along a, 21.0 along b and 67.1 along c, with a harmonic mean of 21.8."]}, "run_times": {"this_property": ["r²SCAN single point with band energies (8 atoms, 288 k-points, bands at 90 k-points): 27 s on 4 vCPUs (AMD EPYC).", "r²SCAN single point with band energies, 2 runs (8 atoms, 288 k-points): 17 s (bands at 216 k-points) and 23 s (bands at 320 k-points) on 16 vCPUs (AMD EPYC).", "BoltzTraP2, band interpolation and Boltzmann transport, 2 runs (8 atoms, 7 bands): 4 s (90 irreducible k-points) and 5 s (216 irreducible k-points) on 4 vCPUs (AMD EPYC).", "Together these used 13 vCPU-minutes."]}}